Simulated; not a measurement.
{"formula": "Mg4Rh3Au", "space_group": "R-3m", "property": "Bader charges", "method": {"name": "r²SCAN, with Bader's analysis of the density", "program": "our DFT code", "known_error": "In our tests on over 100 crystals, our DFT code's and VASP's mean charges of an element differed by 0.01 e in the median, and by about 0.3 e at most, in perchlorates, where our DFT code's match a calculation with all the electrons."}, "notes": ["Sites are numbered by element in the order of the structure's list, and are given only where an element's atoms differ by 0.05 e or more.", "A Bader charge is not an oxidation state: in a salt it's usually smaller, and in an alloy it also counts how the atoms share the space.", "Our own script averages the atoms' charges, and gives any maximum of the density on a bond between two like atoms of a non-metal or metalloid to those atoms.", "Electrons between the atoms, as in an electride, count as an atom's unless the density has a maximum there.", "The values leave out spin–orbit coupling."], "structure": {"cell": {"a": 4.417, "c": 21.583}, "sites": [["Mg", "6c", 0, 0, 0.1217], ["Mg", "6c", 0, 0, 0.3718], ["Rh", "3a", 0, 0, 0], ["Rh", "6c", 0, 0, 0.248], ["Au", "3b", 0, 0, 0.5]], "relaxed_in": "r²SCAN", "starting_structure": "a calculated one from the Alexandria database"}, "values": {"mean_charges_e": {"Mg": 1.59, "Rh": -1.57, "Au": -1.65}, "charges_of_unlike_sites_e": {"Rh1": -1.72, "Rh2": -1.5}, "mean_basin_volumes_Å3": {"Mg": 5.2, "Rh": 24.7, "Au": 26.6}}, "ground_state": {"method": "r²SCAN", "program": "our DFT code", "energy_above_hull_meV_per_atom": 0, "magnetic_order": "none"}, "run_times": {"this_property": ["Our DFT code, r²SCAN single point with Bader charges (8 atoms, 864 k-points): 16 s on 4 vCPUs (AMD EPYC)."]}}